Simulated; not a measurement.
{"film": "CuAl", "face": "η₂-CuAl(001)", "precursor": "Cu(hfac)2", "co_reactants": ["Al(CH3)2Cl", "H2"], "abbreviations": {"Hhfac": "hexafluoroacetylacetone (enol), C5H2O2F6", "hfac": "hexafluoroacetylacetonate, C5HO2F6"}, "about": "A calculated cycle of thermal atomic layer deposition (ALD), in growth on one face of the film itself, so it says nothing of nucleation on another material. Its values are calculated, and use a measurement only where they say so. The precursor and the process may never have been tried, and volatility wasn't calculated. * marks an adsorbed species, (g) a gas and (s) a solid. Formulas show which atoms are joined, and no multiple bonds.", "caveat": "In rev-vdW-DF2's tests of this slab with Cl, CO and an adatom, a finer k-mesh than the energies' moved an energy of adsorption by up to 0.02 eV (1.6%), a wider cell (where the site was the same) by 0.01 eV (1.1%), and more held layers by 0.05 eV (3.6%), where the percentages are of those energies' mean size. The film is taken to be this form of the crystal, though it may grow in another, or be amorphous.", "series": ["Thermal ALD on η₂-CuAl(001) with Al(CH3)2Cl and then H2, in which the metal's precursor changes", "Thermal ALD on η₂-CuAl(001) from Cu(hfac)2, in which the co-reactant changes", "Thermal ALD from Cu(hfac)2 and Al(CH3)2Cl and then H2, in which the film or its face changes"], "conditions": "Cu(hfac)2 at 10 Pa for 2 s, then Al(CH3)2Cl at 100 Pa for 10 s, then H2 at 100 Pa for 10 s, each followed by 5 s in vacuum. Single Al(CH3)2Cl units are in equilibrium with larger molecules, which are taken to land as such units with no barrier.", "method": {"slab": "The slab was cut from the crystal at rev-vdW-DF2's lattice (a = 12.064, b = 4.085, c = 6.914 Å), and is 11.3 Å thick, with its lowest 70% of atoms held and Al and Cu outermost. That cell is monoclinic, with β = 124.9°. In rev-vdW-DF2 it had the lowest surface energy of 43 endings of 6 low-index faces that aren't polar, each in its smallest cell, at chemical potentials midway between those of the film's equilibria with its two neighbouring solids.", "dft": "Plane-wave PAW DFT in our DFT code. Each adsorbed fragment and each step was calculated alone on a slab about 11 to 14 Å wide. Learned potentials proposed poses and paths, and rev-vdW-DF2 gave the structures and the adsorbates' harmonic vibrations. r²SCAN+rVV10, optB88-vdW and RPBE are single points on those. optB88-vdW is close kin to rev-vdW-DF2, so their agreement shows little. RPBE has no dispersion, and can leave a molecule unbound on those structures, which acts as a false barrier to its landing, so its kinetics means little for bulky precursors.", "network": "The steps were listed by rule: the loss of each ligand, the scissions of small fragments, chosen transfers of H and of ligands, and the ways to volatile products. A step outside that list may be faster. A metal complex or silane that any of our cycles doses is taken only in the pose in which it lands, even where a step makes it on the face. Some have a form that is lower by 0.2 to about 2 eV, so such a step can be far too slow. A larger ligand breaks down only by the one or two routes that a rough search with the learned potential PET-MAD found easiest, and takes H in one order. That choice matters: for one Ru precursor, adding other cycles' carbon fragments cut the growth 7 to 600 times, and the precursor's own deposition thousands of times. The co-reactant by itself runs on all this cycle's steps, which depend on the precursor's ligands, so its own deposit, and whether growth counts as self-limited, can differ greatly between cycles on one face.", "rates": "Harmonic transition-state theory, on the adsorbates' own modes less a saddle's lowest, with those under 50 cm⁻¹ raised to that, and ideal gases with their full entropy. There's no tunnelling, and equivalent paths count once. Diffusion and a molecule's landing in its adsorbed state are assumed to have no barrier. An atom joins or leaves a solid, with no barrier, as a bare adatom. On a flat face a lone one usually lies well above the solid, so the last ligand may leave more easily at a real step or island. A metal atom can also do so with one of the face's O, as at a kink, and in a further run with one halogen. Either can give etching, which may or may not be real. Where DFT's layers of a compound film's own elements, or of Al or Zn, gather into islands, atoms also pass straight between those and the solids, which can speed etching as well as growth, though a step's values are a lone adatom's. Other atoms first have to leave theirs.", "simulation": "Our own mean-field rate equations, with 15 sites a nm² and nothing fitted to measurements, ran from the clean face for up to 100 cycles. Residues can go on building up for thousands, so even a growth that isn't marked as still changing may later fall, or stop. By-products never return, one with a metal, Si or B but no C or H leaves no faster than its vapour pressure in that functional allows (where it isn't also a reactant, and the calculated solids and 100 Pa of O2 can make it up; RPBE's is often many powers of ten above the others', and can give false etching), and the face keeps its structure. In a cycle, residues stay on top and block the face, and a solid that their chemical potentials favour is only noted. The precursor was also run by itself, on the steps that all its cycles on this face share, and once more with its metal's carbides, nitrides, oxides and phosphides free to grow and one atomic layer of the film within reach. Any carbon of its own can also become graphite, with no barrier, in a third such run, and in no other. In those three its own O, and its N except on a nitride, are crowded as its other fragments are. No other solid has a surface of its own, so the model can miss the growth of an oxide that ends a real window. The cycles ended sooner only where they repeated exactly, or were very slow to integrate. Any others are marked as still changing if their deposit varied by over 5% plus 0.005 atoms a nm² in the last 30, unless they swing. A swing's mean can depend on the time steps. The metal and each calculated compound of the film's two elements can grow, with no barrier to nucleation or to mixing, though a bare metal atom reaches a compound only through its pure solid, and one atomic layer of the earlier film can react in each cycle, or in the whole of a reactant's run by itself. Many windows rest on that depth. Bare foreign adatoms that are under 1e-20 a site name no solid, unless the face also holds islands of them, or bare carbon chains.", "crowding": "A fragment's binding weakens as in DFT's layers of it, or of one with the same two or more atoms other than H, and steeply beyond the densest, which a small cell can make too sharp for a large ligand. Any other, and NH3, is raised by the layer's spreading pressure times its van der Waals footprint, and if it's volatile by at most its binding. Any attraction in DFT's layers is left out, unless single atoms gather into islands. A gas with a calculated vapour pressure counts as volatile above 1e-4 Pa, a sharp switch that can itself start or stop the growth. Only this cycle's own layers lend their curves, so another cycle on this face may crowd the same fragment differently. A molecule that may lie on top of the layer takes almost no room, so one that evaporates slowly can pile up past a layer. A metal complex's saddle is raised as its reactants are, and any other by the mean of its two sides. There are no hydrogen bonds between unlike species, so NH3 and H2O are hindered too much. In 5678 of our rev-vdW-DF2 calculations of a fragment or a saddle in a layer of another, made after this rule was chosen, the mean rise was 0.52 eV, and 0.80 eV by this rule, whose mean error was 0.50 eV (77% of the rises' mean size). 40% of those layers were of O, CO, Cl or F, and 75% on pure metals. A full layer can jam, since a step's products need their whole size in it, which can give a false lack of growth. Growth can be very sensitive to those sizes: making one residue 7% smaller cut one cycle's a hundredfold, and giving fragments that differ only in H their own sizes, in place of one, moved some onsets by over 200 K, in several functionals alike. The model also assumes that H crowds only H, that bare metal atoms crowd only each other, that a co-reactant's own O, N, halogen, Si, B, Al or Zn species crowd only each other (but for O beside a halide or oxide precursor), and that all the rest crowd each other. In DFT's layers those groups do crowd each other. The assumption stands in for a real layer's defects and for reactions on top of it, so the groups' amounts can add up to more than a real face holds. One further run has a single group. Where a layer was calculated in two cells, and its lone fragment binds more strongly in the wider one than in the narrower, that gain is left out, as is any smaller repulsion."}, "checks_against_measurements": ["This model missed our pass mark against published processes (70% of each outcome right, and temperatures within 50 K, better than guessing their median and 75% in order). So did an earlier version, whose cases guided its changes. It ran at its own doses, on flat faces, and is fitted to no case, but wasn't built blind to any. Growth counted, self-limited or not, at any temperature that the paper tried, unless one foreign solid stayed favoured. The figures are rev-vdW-DF2's. Its new cases are too few for a pass. Of 6 processes that grew the metal, it grew it in 3, but all of those are just old cases with one more dose. In 6 that grew an oxide or a nitride, it grew no metal, but nothing else either. For 7 precursors, its temperatures of decomposition were a mean 219 K from the published ones (42% of the absolute temperature; +162 K with its sign), or 120 K (23%; +40 K) if their carbon can become graphite, against 85 K for guessing their median. Many of the published ones are only upper bounds, and one is disputed. On the old cases, which are no test of the changes, it grew the metal in 19 of the 24 that did (RPBE in 4, and rev-vdW-DF2 in 2 if every adsorbate crowds every other), and wrongly in 3 of the 11 that didn't. It was off by 78 K (16%; +58 K) in 18 lowest reported temperatures of growth, against 47 K for guessing, and by 267 K (50%; +255 K) in 8 of decomposition, or 126 K (24%; +37 K) with graphite, against 86 K. Temperatures outside 50 to 650 °C count as those ends, and without graphite 9 of the 15 precursors didn't decompose below 650 °C. Most of the processes that grew the metal burn the ligands of Ru, Rh or Ir, and none confirms the model's growth from a chloride, or of a silicide or an aluminide.", "The model also missed our pass mark on published processes for Co, Cu, Ni, Pt, W and four nitrides, with no silicide or aluminide among them. They were listed beforehand, but the model was then changed after runs on closely related cycles, and a few weren't calculated. In rev-vdW-DF2 it grew the metal in 13 of 15 that did (7 if every adsorbate crowds every other, and 4 in RPBE), though two of those were only a Cu precursor's own decomposition. The count stayed at 13 until more of nitrogen's steps were added, which made it 14, but that came after these results had been seen, so the gain is no test. It grew the metal in just 2 of 12 more that had been set aside as poorer tests. It grew a conducting nitride in 2 of 10 that did, and only from 450 °C. Of 28 that gave an oxide, another nitride or nothing, it wrongly grew the conductor in 11 (4 with that crowding), and nothing in 14. With O₂ or O₃ as the only co-reactant, all 12 processes of Co, Cu, Ni and W really gave oxides, but it gave the metal in 7. It was off by a mean 122 K (23% of the absolute temperature; +89 K with its sign) in 11 lowest reported temperatures of growth, most of all on the nitrides, against 79 K for guessing their median. In 11 temperatures of decomposition, many only bounds and none on Cu or Ni, it was off by 264 K (51%; +264 K), or 135 K (26%; +84 K) with graphite, against 66 K. Those figures count as 650 °C the 2 that didn't grow below that, and the 7 that didn't decompose (1 with graphite).", "Against the tabulated enthalpies of 26 whole reactions of 12 precursors (halides, carbonyls and RuO₄), for each molecule of precursor, the mean absolute error was 1.57 eV (47% of the mean size) in rev-vdW-DF2, 1.59 (47%) in r²SCAN+rVV10, 1.94 (57%) in optB88-vdW and 1.76 (52%) in RPBE. Every one was too far uphill in every method, so the methods' spread doesn't show this error. VASP repeated three of them in all but RPBE, and was a further 0.05 to 0.36 eV uphill (2% to 13% of the error). In rev-vdW-DF2, 93 differences between them of over 0.3 eV (5.1 on average) were 15% off, and 95% had the right sign. So rev-vdW-DF2 missed our pass mark (0.5 eV and 15%). For 3 that burn two precursors' ligands, the mean absolute error was 5.53 eV (8.9% of the mean size) in rev-vdW-DF2, 4.46 (7.1%) in r²SCAN+rVV10, 5.67 (9.1%) in optB88-vdW and 4.88 (7.8%) in RPBE. So rev-vdW-DF2 missed our pass mark (the same).", "Against 15 barriers of small molecules on Ru, Rh, Ir and NiAl, derived from measurements (three are those of functionals that match molecular beams, one of them RPBE), the mean absolute error was 0.41 eV (46% of the mean size) in rev-vdW-DF2, 0.50 (55%) in r²SCAN+rVV10, 0.35 (39%) in optB88-vdW and 0.16 (18%) in RPBE. On average rev-vdW-DF2 put the 7 from the gas 0.56 eV (77%) too low, the 5 splittings on the surface 0.29 eV (31%) too low and the 3 recombinations 0.28 eV (22%) too high. In rev-vdW-DF2, 29 differences between them of over 0.2 eV (0.87 on average) were 58% off, and 86% had the right sign. So rev-vdW-DF2 missed our pass mark (0.2 eV and 25%, with differences under 50% off and 85% right in sign). RPBE met it. Trends between faces are barely tested. No measured case had a halogen, a precursor or a large ligand, or was on Mo or a silicide.", "Against 9 binding energies of H, O and small molecules on Ru, Rh and Ir, derived from measurements, the mean absolute error was 0.33 eV (29% of the mean size) in rev-vdW-DF2, 0.49 (43%) in r²SCAN+rVV10, 0.33 (29%) in optB88-vdW and 0.29 (25%) in RPBE. In rev-vdW-DF2, all of them were too strong. RPBE's error is mostly that of NH₃ and two alkanes, which it binds too weakly or not at all. In rev-vdW-DF2, 7 differences between them of over 0.2 eV (0.61 on average) were 25% off, and 100% had the right sign. So rev-vdW-DF2 missed our pass mark (0.2 eV and 25%, with differences under 50% off and 85% right in sign). Trends between faces are barely tested. No measured case had a halogen, a precursor or a large ligand, or was on Mo or a compound."], "this_network": {"fragments": 105, "steps": {"with a saddle": 140, "with no saddle on their lowest proposed path": 3, "with an estimated top": 5, "dropped, since a fragment of theirs falls apart by itself": 2, "left out for want of a value": 1}, "layers": 17, "left_out": ["AlH(hfac)* → AlH* + hfac*"]}, "how_steps_are_given": "Each functional's list is the reaction energy and the barrier (electronic, in eV), and log10 of the rate constant per second at 200, 300 and 400 °C. All are for the bare face, and count from reactants that lie apart, so crowding changes them. A rate is the constant times each reactant's coverage, and a landing's is for one site at its dose's pressure. The bonds and the prefactor are rev-vdW-DF2's, and the prefactor goes with the electronic barrier at 300 °C. The lists of fastest steps rank only scissions, chosen transfers and desorption, and not additions or most other reverse steps, which may be faster.", "cycle": {"simulation": "rev-vdW-DF2's at 400 °C", "outcome": "no growth of CuAl, with solid Al2O3 favoured", "route": "A closed route for one unit of film, which doesn't run at any useful rate. It's pieced together from the commonest steps in any of that simulation's cycles, with a preference for taking up a co-reactant and for ordinary by-products.", "net": {"reaction": "Cu(hfac)2(g) + 2 [Al(CH3)2Cl]2(g) + 21/2 H2(g) → CuAl(s) + Al(hfac)(CH3)2(g) + 2 Al(CH3)Cl2(g) + CH3CCH(g) + C2H4(g) + 4 CH4(g) + 2 H2O(g) + 6 HF(g)", "electronic energy, and free energy at 200, 300 and 400 °C with each gas at 1 bar, in eV": {"rev-vdW-DF2": [-5.72, -7.9, -8.62, -9.3], "r²SCAN+rVV10": [-5.62, -7.79, -8.51, -9.2], "optB88-vdW": [-5.26, -7.43, -8.15, -8.83], "RPBE": [-7.61, -9.78, -10.5, -11.18]}, "agreement": "The functionals agree on the sign at 300 °C, where they differ by up to 2.35 eV, or 26% of its mean size.", "by_other_methods": {"about": "Enthalpy at 298 K, partly from measurement. The gases and the solid's free atoms are in each method, in Gaussians, with rev-vdW-DF2's vibrations. The atoms condense by their elements' measured enthalpies of sublimation (CRC Handbook, 2000), and a compound forms from its elements in rev-vdW-DF2. It has no spin–orbit coupling, whose lowering of a heavy atom would put deposition further downhill. No rate or simulation uses it. Against the tabulated enthalpies of 12 reductions of gaseous halides and oxides by H₂, the mean absolute error was 0.46 eV (20% of the mean size) in ωB97M-V, 0.55 (23%) in ωB97M(2) and 0.35 (15%) in CCSD(T). So ωB97M-V missed our pass mark (0.5 eV and 15%). On the 26 reactions by which the slabs' methods were checked, the mean absolute error was 0.72 eV (21% of the mean size) in ωB97M-V, 0.85 (25%) in ωB97M(2) and 0.32 (9.4%) in CCSD(T). On the 3 that burn ligands, the mean absolute error was 1.68 eV (2.7% of the mean size) in ωB97M-V, 1.68 (2.7%) in ωB97M(2) and 0.32 (2.1%) in CCSD(T) (on the 1 that gave a value). No scored case had Rh or Ir.", "enthalpy_at_25_°C_eV": {"ωB97M-V": -4.96, "ωB97M(2)": -5.38}}}, "doses": [{"dose": "Cu(hfac)2", "sum": "Cu(hfac)2(g) + 2 Al* → CuAl(s) + Al(hfac)* + CCCHC(C)O* + 6 F* + O*", "steps": [{"step": "Cu(hfac)2(g) → Cu(hfac)2*", "rev-vdW-DF2": [-5.24, 0.0, 3.6, 3.5, 3.5], "r²SCAN+rVV10": [-5.44, 0.0, 3.6, 3.5, 3.5], "optB88-vdW": [-5.73, 0.0, 3.6, 3.5, 3.5], "RPBE": [-2.63, 0.0, 3.6, 3.5, 3.5]}, {"step": "Cu(hfac)2* → Cu(CF2C(O)CHC(CF3)O)(hfac)* + F*, with no saddle by assumption", "note": "Many starts of Cu(hfac)2* fell apart as they relaxed on the learned potential PET-MAD, so the simulation lets it split and rejoin with no saddle, beside any path that has one. DFT didn't test that.", "reaction_energy_eV": {"rev-vdW-DF2": -2.26, "r²SCAN+rVV10": -2.28, "optB88-vdW": -2.41, "RPBE": -2.24}}, {"step": "Cu(CF2C(O)CHC(CF3)O)(hfac)* → Cu(hfac)* + CF2C(O)CHC(CF3)O*", "rev-vdW-DF2": [-1.1, 0.16, 10.8, 11.1, 11.4], "r²SCAN+rVV10": [-0.96, 0.19, 10.5, 10.9, 11.2], "optB88-vdW": [-1.09, 0.15, 10.9, 11.2, 11.4], "RPBE": [0.1, 11.5, 11.7, 11.9], "bonds_at_the_saddle": "Cu–C 2.85 Å", "log10_prefactor": 12.6}, {"step": "Cu(hfac)* → Cu* + hfac*", "rev-vdW-DF2": [0.12, 0.83, 4.0, 5.5, 6.6], "r²SCAN+rVV10": [0.44, 1.15, 0.6, 2.8, 4.3], "optB88-vdW": [0.05, 0.77, 4.7, 6.1, 7.1], "RPBE": [0.01, 0.69, 5.6, 6.8, 7.7], "bonds_at_the_saddle": "Cu–O 3.54 Å", "log10_prefactor": 12.9}, {"step": "Al* + hfac* → Al(hfac)*", "rev-vdW-DF2": [-0.4, 2.2, 4.1, 5.4], "r²SCAN+rVV10": [-0.58, 1.03, 2.1, 4.0, 5.3], "optB88-vdW": [-0.32, 1.1, 1.4, 3.4, 4.8], "RPBE": [-0.17, 1.23, 0.0, 2.2, 3.8], "bonds_at_the_saddle": "Al–O 3.64 Å", "log10_prefactor": 13.1}, {"step": "CF2C(O)CHC(CF3)O* → CF3C(O)CHC(CF)O* + F*", "note": "Its lowest proposed path had no saddle. Any further barrier is the height of a pose on that path over the lowest one.", "rev-vdW-DF2": [-1.8, 0.08, 12.2, 12.3, 12.4], "r²SCAN+rVV10": [-1.74, 0.1, 12.0, 12.1, 12.2], "optB88-vdW": [-1.96, 0.04, 12.5, 12.6, 12.6], "RPBE": [-1.72, 0.14, 11.5, 11.7, 11.9], "log10_prefactor": 13.0}, {"step": "CF3C(O)CHC(CF)O* → CF2C(O)CHC(CF)O* + F*", "rev-vdW-DF2": [-1.53, 0.24, 10.1, 10.5, 10.8], "r²SCAN+rVV10": [-1.55, 0.23, 10.2, 10.6, 10.9], "optB88-vdW": [-1.69, 0.21, 10.4, 10.7, 11.0], "RPBE": [-1.03, 0.4, 8.4, 9.2, 9.7], "bonds_at_the_saddle": "C–F 1.58 Å", "log10_prefactor": 12.6}, {"step": "CF2C(O)CHC(CF)O* → CC(O)CHC(CF2)O* + F*", "rev-vdW-DF2": [-2.48, 0.4, 8.9, 9.6, 10.2], "r²SCAN+rVV10": [-2.61, 0.4, 8.9, 9.6, 10.2], "optB88-vdW": [-2.48, 0.42, 8.6, 9.4, 10.0], "RPBE": [-2.77, 0.37, 9.2, 9.9, 10.4], "bonds_at_the_saddle": "C–F 1.72 Å", "log10_prefactor": 13.1}, {"step": "CC(O)CHC(CF2)O* → CC(O)CHC(CF)O* + F*", "rev-vdW-DF2": [-1.58, 0.18, 11.2, 11.5, 11.7], "r²SCAN+rVV10": [-1.69, 0.16, 11.5, 11.7, 11.9], "optB88-vdW": [-1.72, 0.12, 11.9, 12.1, 12.2], "RPBE": [-1.39, 0.28, 10.2, 10.7, 11.0], "bonds_at_the_saddle": "C–F 1.82 Å", "log10_prefactor": 13.1}, {"step": "CC(O)CHC(CF)O* → CC(O)CHC(C)O* + F*", "rev-vdW-DF2": [-2.13, 0.15, 12.2, 12.4, 12.6], "r²SCAN+rVV10": [-2.06, 0.29, 10.7, 11.2, 11.5], "optB88-vdW": [-2.17, 0.09, 12.8, 12.9, 13.0], "RPBE": [-2.11, 0.1, 12.8, 12.9, 13.0], "bonds_at_the_saddle": "C–F 1.93 Å", "log10_prefactor": 13.7}, {"step": "CC(O)CHC(C)O* → CCCHC(C)O* + O*", "rev-vdW-DF2": [-0.87, 0.96, 3.5, 5.2, 6.5], "r²SCAN+rVV10": [-0.66, 1.09, 2.1, 4.1, 5.5], "optB88-vdW": [-1.11, 0.77, 5.5, 6.9, 7.9], "RPBE": [-0.94, 0.9, 4.1, 5.8, 6.9], "bonds_at_the_saddle": "C–O 1.90 Å", "log10_prefactor": 13.7}, {"step": "Cu* → Cu(s)", "reaction_energy_eV": {"rev-vdW-DF2": -0.56, "r²SCAN+rVV10": -0.84, "optB88-vdW": -0.5, "RPBE": -0.47}}, {"step": "4 Cu(s) + Al* → Cu4Al(s)", "times": "1/4", "reaction_energy_eV": {"rev-vdW-DF2": -0.73, "r²SCAN+rVV10": -0.99, "optB88-vdW": -0.61, "RPBE": -0.83}}, {"step": "1/3 Cu4Al(s) + Al* → 4/3 CuAl(s)", "times": "3/4", "reaction_energy_eV": {"r²SCAN+rVV10": -0.81, "optB88-vdW": -0.44, "RPBE": -0.59}}]}, {"dose": "Al(CH3)2Cl", "sum": "18/5 CuAl(s) + Al(hfac)* + 2 [Al(CH3)2Cl]2(g) → 2/5 Cu9Al4(s) + Al(hfac)(CH3)2(g) + 2 Al(CH3)Cl2(g) + 4 Al(CH3)*", "steps": [{"step": "[Al(CH3)2Cl]2(g) → 2 Al(CH3)2Cl*", "times": "2", "rev-vdW-DF2": [-1.94, 0.0, 4.4, 2.6, 1.0], "r²SCAN+rVV10": [-2.22, 0.0, 4.7, 3.8, 2.2], "optB88-vdW": [-1.97, 0.0, 4.5, 3.0, 1.4], "RPBE": [-0.6, 0.0, 1.1, -0.8, -2.5]}, {"step": "Al(CH3)2Cl* → Al(CH3)2* + Cl*", "times": "2", "rev-vdW-DF2": [0.17, 0.46, 8.4, 9.2, 9.8], "r²SCAN+rVV10": [0.27, 7.5, 8.5, 9.2], "optB88-vdW": [0.15, 0.44, 8.6, 9.4, 10.0], "RPBE": [0.18, 0.47, 8.3, 9.2, 9.8], "bonds_at_the_saddle": "Al–Cl 3.79 Å", "log10_prefactor": 13.3}, {"step": "Al(CH3)2Cl* → Al(CH3)Cl* + CH3*", "times": "2", "rev-vdW-DF2": [-0.12, 7.1, 8.1, 8.8], "r²SCAN+rVV10": [0.09, 0.65, 6.0, 7.2, 8.0], "optB88-vdW": [-0.2, 0.54, 7.2, 8.2, 8.9], "RPBE": [-0.18, 0.59, 6.7, 7.7, 8.5], "bonds_at_the_saddle": "Al–C 2.60 Å", "log10_prefactor": 12.9}, {"step": "Al(CH3)2* → Al(CH3)* + CH3*", "times": "2", "rev-vdW-DF2": [-0.18, 0.36, 9.6, 10.2, 10.7], "r²SCAN+rVV10": [0.06, 0.47, 8.4, 9.3, 9.9], "optB88-vdW": [-0.29, 0.32, 10.1, 10.7, 11.1], "RPBE": [-0.4, 0.3, 10.3, 10.8, 11.3], "bonds_at_the_saddle": "Al–C 3.56 Å", "log10_prefactor": 13.5}, {"step": "Al(hfac)* + CH3* → Al(hfac)(CH3)*", "rev-vdW-DF2": [-0.64, 0.62, 5.7, 6.8, 7.6], "r²SCAN+rVV10": [-0.86, 0.52, 6.7, 7.7, 8.4], "optB88-vdW": [-0.64, 0.64, 5.5, 6.6, 7.5], "RPBE": [-0.68, 0.42, 7.8, 8.6, 9.1], "bonds_at_the_saddle": "Al–C 2.78 Å", "log10_prefactor": 12.3}, {"step": "Al(hfac)(CH3)* + CH3* → Al(hfac)(CH3)2*", "rev-vdW-DF2": [0.59, 1.17, -0.4, 1.8, 3.3], "r²SCAN+rVV10": [1.14, 0.0, 2.1, 3.5], "optB88-vdW": [0.59, 1.19, -0.6, 1.6, 3.1], "RPBE": [0.76, 1.33, -2.1, 0.4, 2.1], "bonds_at_the_saddle": "Al–C 2.48 Å", "log10_prefactor": 12.1}, {"step": "Al(hfac)(CH3)2* → Al(hfac)(CH3)2(g)", "rev-vdW-DF2": [2.78, 2.78, -9.0, -3.9, -0.4], "r²SCAN+rVV10": [3.05, 3.05, -11.9, -6.3, -2.4], "optB88-vdW": [3.06, 3.06, -12.1, -6.4, -2.5], "RPBE": [0.69, 0.69, 13.0, 13.1, 13.1], "log10_prefactor": 20.5}, {"step": "Al(CH3)Cl* + Cl* → Al(CH3)Cl2*", "times": "2", "rev-vdW-DF2": [-0.22, 0.28, 9.4, 9.9, 10.3], "r²SCAN+rVV10": [-0.39, 0.33, 8.9, 9.5, 9.9], "optB88-vdW": [-0.18, 0.25, 9.7, 10.2, 10.5], "RPBE": [-0.19, 0.33, 8.9, 9.5, 9.9], "bonds_at_the_saddle": "Al–Cl 3.48 Å", "log10_prefactor": 12.4}, {"step": "Al(CH3)Cl2* → Al(CH3)Cl2(g)", "times": "2", "rev-vdW-DF2": [2.06, 2.06, -3.8, -0.2, 2.3], "r²SCAN+rVV10": [2.23, 2.23, -5.7, -1.7, 1.0], "optB88-vdW": [2.12, 2.12, -4.5, -0.8, 1.8], "RPBE": [1.25, 1.25, 4.7, 6.9, 8.4], "log10_prefactor": 17.9}, {"step": "9/5 CuAl(s) → 1/5 Cu9Al4(s) + Al*", "times": "2", "reaction_energy_eV": {"rev-vdW-DF2": 0.4, "r²SCAN+rVV10": 0.63, "optB88-vdW": 0.31, "RPBE": 0.45}}, {"step": "Al* + CH3* → Al(CH3)*", "times": "2", "rev-vdW-DF2": [0.15, 0.54, 6.8, 7.8, 8.5], "r²SCAN+rVV10": [0.12, 6.6, 7.7, 8.4], "optB88-vdW": [0.17, 0.56, 6.5, 7.6, 8.3], "RPBE": [-0.01, 0.62, 5.9, 7.0, 7.8], "bonds_at_the_saddle": "Al–C 3.16 Å", "log10_prefactor": 12.5}]}, {"dose": "H2", "sum": "2/5 Cu9Al4(s) + 4 Al(CH3)* + CCCHC(C)O* + 21/2 H2(g) + 6 F* + O* → 18/5 CuAl(s) + 2 Al* + CH3CCH(g) + C2H4(g) + 4 CH4(g) + 2 H2O(g) + 6 HF(g)", "steps": [{"step": "CCCHC(C)O* → CHCC* + CCO*", "rev-vdW-DF2": [0.82, 1.5, -1.4, 1.3, 3.3], "r²SCAN+rVV10": [0.83, 1.46, -1.0, 1.6, 3.5], "optB88-vdW": [0.73, 1.5, -1.4, 1.4, 3.3], "RPBE": [0.56, 1.14, 2.5, 4.5, 6.0], "bonds_at_the_saddle": "C–C 2.09 Å", "log10_prefactor": 14.5}, {"step": "CCO* → C2* + O*", "rev-vdW-DF2": [-0.35, 0.79, 4.6, 6.0, 7.0], "r²SCAN+rVV10": [-0.41, 0.9, 3.5, 5.1, 6.2], "optB88-vdW": [-0.48, 0.73, 5.3, 6.5, 7.4], "RPBE": [-0.19, 1.17, 0.6, 2.7, 4.1], "bonds_at_the_saddle": "C–O 1.77 Å", "log10_prefactor": 13.0}, {"step": "H2(g) → H2*", "times": "21/2", "rev-vdW-DF2": [-0.05, 0.0, 5.8, 5.7, 5.7], "r²SCAN+rVV10": [-0.05, 0.0, 5.8, 5.7, 5.7], "optB88-vdW": [-0.06, 0.0, 5.8, 5.7, 5.7], "RPBE": [0.01, 0.01, 5.8, 5.7, 5.7]}, {"step": "H2* → 2 H*", "times": "21/2", "rev-vdW-DF2": [-0.36, 0.49, 6.2, 6.9, 7.3], "r²SCAN+rVV10": [-0.34, 0.64, 4.6, 5.6, 6.2], "optB88-vdW": [-0.46, 0.47, 6.5, 7.1, 7.5], "RPBE": [-0.26, 0.63, 4.7, 5.7, 6.3], "bonds_at_the_saddle": "H–H 0.97 Å", "log10_prefactor": 11.2}, {"step": "CHCC* + H* → CH2CC*", "rev-vdW-DF2": [-0.56, 0.68, 6.1, 7.3, 8.1], "r²SCAN+rVV10": [-0.63, 0.71, 5.7, 7.0, 7.9], "optB88-vdW": [-0.45, 0.74, 5.4, 6.7, 7.6], "RPBE": [-0.51, 0.66, 6.3, 7.5, 8.3], "bonds_at_the_saddle": "C–H 1.72 Å", "log10_prefactor": 13.2}, {"step": "CH2CC* + H* → CH3CC*", "rev-vdW-DF2": [-0.06, 1.26, -0.5, 1.8, 3.5], "r²SCAN+rVV10": [-0.13, 1.23, -0.2, 2.1, 3.7], "optB88-vdW": [-0.03, 1.38, -1.7, 0.8, 2.6], "RPBE": [-0.42, 1.34, -1.3, 1.2, 2.9], "bonds_at_the_saddle": "C–H 1.68 Å", "log10_prefactor": 12.9}, {"step": "CH3CC* + H* → CH3CCH*", "rev-vdW-DF2": [-0.78, 0.79, 3.9, 5.3, 6.3], "r²SCAN+rVV10": [-0.76, 0.82, 3.6, 5.0, 6.1], "optB88-vdW": [-0.75, 0.9, 2.7, 4.3, 5.4], "RPBE": [-0.77, 1.06, 1.0, 2.9, 4.2], "bonds_at_the_saddle": "C–H 1.83 Å", "log10_prefactor": 12.2}, {"step": "CH3CCH* → CH3CCH(g)", "rev-vdW-DF2": [1.94, 1.94, -3.0, 0.5, 2.9], "r²SCAN+rVV10": [1.94, 1.94, -2.9, 0.5, 2.9], "optB88-vdW": [2.07, 2.07, -4.3, -0.6, 1.9], "RPBE": [1.35, 1.35, 3.3, 5.7, 7.3], "log10_prefactor": 17.6}, {"step": "Al(CH3)* + H* → Al* + CH4*", "times": "4", "rev-vdW-DF2": [-0.07, 1.37, -1.8, 0.8, 2.5], "r²SCAN+rVV10": [-0.1, 1.28, -0.8, 1.6, 3.2], "optB88-vdW": [0.01, 1.5, -3.2, -0.4, 1.5], "RPBE": [-0.09, 1.44, -2.5, 0.1, 2.0], "bonds_at_the_saddle": "Al–C 2.23 Å, C–H 1.50 Å", "log10_prefactor": 12.8}, {"step": "1/5 Cu9Al4(s) + Al* → 9/5 CuAl(s)", "times": "2", "reaction_energy_eV": {"rev-vdW-DF2": -0.4, "r²SCAN+rVV10": -0.63, "optB88-vdW": -0.31, "RPBE": -0.45}}, {"step": "C2* + H* → CHC*", "rev-vdW-DF2": [-0.29, 0.59, 6.5, 7.6, 8.3], "r²SCAN+rVV10": [-0.19, 0.69, 5.5, 6.8, 7.6], "optB88-vdW": [-0.25, 0.66, 5.8, 7.0, 7.9], "RPBE": [-0.43, 0.7, 5.4, 6.6, 7.5], "bonds_at_the_saddle": "C–H 1.77 Å", "log10_prefactor": 12.8}, {"step": "CHC* + H* → C2H2*", "rev-vdW-DF2": [-0.93, 0.63, 5.5, 6.6, 7.4], "r²SCAN+rVV10": [-0.93, 0.64, 5.4, 6.5, 7.3], "optB88-vdW": [-0.89, 0.76, 4.1, 5.5, 6.5], "RPBE": [-0.95, 0.85, 3.1, 4.7, 5.7], "bonds_at_the_saddle": "C–H 1.67 Å", "log10_prefactor": 12.2}, {"step": "C2H2* + H* → CH2CH*", "rev-vdW-DF2": [-0.24, 0.78, 4.9, 6.3, 7.3], "r²SCAN+rVV10": [-0.21, 0.87, 4.0, 5.5, 6.6], "optB88-vdW": [-0.16, 0.85, 4.2, 5.7, 6.8], "RPBE": [-0.18, 0.85, 4.2, 5.7, 6.8], "bonds_at_the_saddle": "C–H 1.55 Å", "log10_prefactor": 13.2}, {"step": "CH2CH* + H* → C2H4*", "rev-vdW-DF2": [-0.82, 0.51, 7.8, 8.8, 9.5], "r²SCAN+rVV10": [-1.0, 0.4, 9.0, 9.8, 10.3], "optB88-vdW": [-0.73, 0.59, 6.9, 8.1, 8.8], "RPBE": [-0.92, 0.5, 8.0, 8.9, 9.5], "bonds_at_the_saddle": "C–H 1.92 Å", "log10_prefactor": 13.3}, {"step": "C2H4* → C2H4(g)", "rev-vdW-DF2": [1.38, 1.38, 2.6, 5.0, 6.7], "r²SCAN+rVV10": [1.38, 1.38, 2.6, 5.1, 6.8], "optB88-vdW": [1.48, 1.48, 1.5, 4.2, 6.0], "RPBE": [0.81, 0.81, 8.6, 10.0, 11.0], "log10_prefactor": 17.2}, {"step": "CH4* → CH4(g)", "times": "4", "rev-vdW-DF2": [0.13, 0.13, 11.1, 11.2, 11.2], "r²SCAN+rVV10": [0.14, 0.14, 11.0, 11.1, 11.1], "optB88-vdW": [0.17, 0.17, 10.8, 10.9, 10.9], "RPBE": [-0.05, 0.0, 13.0, 12.8, 12.6], "log10_prefactor": 12.3}, {"step": "F* + H* → HF*", "times": "6", "rev-vdW-DF2": [1.7, 1.77, -5.6, -2.2, 0.1], "r²SCAN+rVV10": [1.68, 1.75, -5.3, -2.0, 0.3], "optB88-vdW": [1.9, 1.97, -7.7, -4.0, -1.4], "RPBE": [1.69, 1.82, -5.7, -2.5, -0.2], "bonds_at_the_saddle": "F–H 1.20 Å", "log10_prefactor": 13.3}, {"step": "HF* → HF(g)", "times": "6", "rev-vdW-DF2": [0.42, 0.42, 10.6, 11.3, 11.8], "r²SCAN+rVV10": [0.51, 0.51, 9.7, 10.6, 11.2], "optB88-vdW": [0.42, 0.42, 10.6, 11.3, 11.8], "RPBE": [0.16, 0.16, 13.0, 13.1, 13.1], "log10_prefactor": 15.0}, {"step": "H* + O* → OH*", "times": "2", "rev-vdW-DF2": [0.05, 1.01, 2.9, 4.7, 5.9], "r²SCAN+rVV10": [-0.08, 0.96, 3.4, 5.1, 6.3], "optB88-vdW": [0.21, 1.17, 1.2, 3.3, 4.7], "RPBE": [-0.01, 1.03, 2.6, 4.5, 5.7], "bonds_at_the_saddle": "O–H 1.45 Å", "log10_prefactor": 13.5}, {"step": "OH* + H* → H2O*", "times": "2", "rev-vdW-DF2": [0.88, 1.3, -0.4, 2.0, 3.7], "r²SCAN+rVV10": [0.74, 1.37, -1.1, 1.4, 3.2], "optB88-vdW": [1.41, -1.5, 1.1, 2.9], "RPBE": [0.77, 1.29, -0.2, 2.1, 3.7], "bonds_at_the_saddle": "O–H 1.32 Å", "log10_prefactor": 13.4}, {"step": "H2O* → H2O(g)", "times": "2", "rev-vdW-DF2": [0.76, 0.76, 8.1, 9.4, 10.2], "r²SCAN+rVV10": [0.89, 0.89, 6.8, 8.3, 9.3], "optB88-vdW": [0.76, 0.76, 8.1, 9.3, 10.2], "RPBE": [0.42, 0.42, 11.7, 12.4, 12.8], "log10_prefactor": 16.0}]}]}, "competing_reactions": {"fastest_steps_of_each_reactant_and_ligand": {"Cu(hfac)2*": [{"step": "Cu(hfac)2* → Cu(CF2C(O)CHC(CF3)O)(hfac)* + F*, with no saddle by assumption", "values": "as above"}, {"step": "Cu(hfac)2* → Cu(hfac)* + hfac*", "rev-vdW-DF2": [-1.48, 0.28, 9.8, 10.3, 10.7], "r²SCAN+rVV10": [-1.35, 0.53, 7.2, 8.2, 8.9], "optB88-vdW": [-1.54, 0.2, 10.7, 11.1, 11.3], "RPBE": [-1.23, 0.13, 11.5, 11.7, 11.9], "bonds_at_the_saddle": "Cu–O 3.65 Å", "log10_prefactor": 12.8}, {"step": "Cu(hfac)2* → Cu(CF3C(O)CC(CF3)O)(hfac)* + H*", "note": "Its top isn't a converged saddle, but is held where a learned potential's was. In DFT further bonds parted beyond its top.", "rev-vdW-DF2": [-0.17, 3.9, 5.5, 6.7], "r²SCAN+rVV10": [-0.08, 1.22, 2.4, 4.2, 5.6], "optB88-vdW": [-0.26, 1.12, 3.4, 5.1, 6.3], "RPBE": [0.01, 1.41, 0.3, 2.5, 4.1], "log10_prefactor": 14.9}, {"step": "Cu(hfac)2* → Cu(hfac)2(g)", "rev-vdW-DF2": [5.24, 5.24, -36.1, -26.5, -19.7], "r²SCAN+rVV10": [5.44, 5.44, -38.3, -28.3, -21.2], "optB88-vdW": [5.73, 5.73, -41.3, -30.7, -23.4], "RPBE": [2.63, 2.63, -8.3, -3.5, -0.2], "log10_prefactor": 19.6}], "Al(CH3)2Cl*": [{"step": "Al(CH3)2Cl* → Al(CH3)2* + Cl*", "values": "as above"}, {"step": "Al(CH3)2Cl* → Al(CH3)Cl* + CH3*", "values": "as above"}, {"step": "Al(CH3)2Cl* → Al(CH3)2Cl(g)", "rev-vdW-DF2": [1.61, 1.61, 1.6, 4.4, 6.4], "r²SCAN+rVV10": [1.83, 1.83, -0.8, 2.5, 4.7], "optB88-vdW": [1.65, 1.65, 1.2, 4.1, 6.1], "RPBE": [0.77, 0.77, 10.6, 11.8, 12.7], "log10_prefactor": 18.6}], "H2*": [{"step": "H2* → H2(g)", "rev-vdW-DF2": [0.05, 0.05, 12.0, 12.0, 11.9], "r²SCAN+rVV10": [0.05, 0.05, 12.1, 12.0, 11.9], "optB88-vdW": [0.06, 0.06, 11.9, 11.9, 11.8], "RPBE": [-0.01, 0.0, 12.7, 12.5, 12.4], "log10_prefactor": 12.4}, {"step": "H2* → 2 H*", "values": "as above"}], "hfac*": [{"step": "hfac* → CF2C(O)CHC(CF3)O* + F*", "rev-vdW-DF2": [-1.87, 0.01, 12.6, 12.6, 12.6], "r²SCAN+rVV10": [-1.89, 0.0, 12.9, 12.8, 12.8], "optB88-vdW": [-1.96, 0.0, 12.7, 12.7, 12.7], "RPBE": [-2.03, 0.06, 12.0, 12.1, 12.1], "bonds_at_the_saddle": "C–F 1.57 Å", "log10_prefactor": 12.6}, {"step": "hfac* → CF3C(O)CC(CF3)O* + H*", "rev-vdW-DF2": [0.68, 1.77, -3.5, -0.4, 1.7], "r²SCAN+rVV10": [0.75, 1.81, -3.9, -0.8, 1.4], "optB88-vdW": [0.67, 1.91, -4.9, -1.7, 0.6], "RPBE": [1.67, -2.4, 0.5, 2.5], "bonds_at_the_saddle": "C–H 1.56 Å", "log10_prefactor": 15.1}], "CH3*": [{"step": "CH3* → CH2* + H*", "rev-vdW-DF2": [0.47, 1.75, -4.9, -2.0, 0.1], "r²SCAN+rVV10": [0.65, 1.89, -6.4, -3.1, -0.9], "optB88-vdW": [0.37, 1.79, -5.3, -2.3, -0.1], "RPBE": [0.61, 1.88, -6.2, -3.0, -0.8], "bonds_at_the_saddle": "C–H 1.62 Å", "log10_prefactor": 13.5}, {"step": "CH3* → CH3(g)", "rev-vdW-DF2": [2.46, 2.46, -9.4, -5.0, -2.0], "r²SCAN+rVV10": [2.31, 2.31, -7.8, -3.7, -0.9], "optB88-vdW": [2.5, 2.5, -9.7, -5.3, -2.2], "RPBE": [2.09, 2.09, -5.4, -1.8, 0.8], "log10_prefactor": 16.6}]}, "the_precursor_alone": {"about": "One dose and purge of the precursor on the clean face at 400 °C, in rev-vdW-DF2's simulation.", "gases_given_off_less_taken_up_per_nm2": {"Cu(hfac)2(g)": -0.64}, "left_on_each_nm2": {"F*": 7.2, "O*": 0.98, "CCCHC(C)O*": 0.98, "Al*": 0.82, "Cu*": 0.29, "CC(O)CHC(C)O*": 0.22}, "one_of_its_routes": "4/5 CuAl(s) + Cu(hfac)2(g) → 1/5 Cu9Al4(s) + 2 CC(O)CHC(C)O* + 12 F*", "steps": [{"step": "Cu(hfac)2(g) → Cu(hfac)2*", "values": "as above"}, {"step": "Cu(hfac)2* → Cu(CF2C(O)CHC(CF3)O)(hfac)* + F*, with no saddle by assumption", "values": "as above"}, {"step": "Cu(CF2C(O)CHC(CF3)O)(hfac)* → Cu(hfac)* + CF2C(O)CHC(CF3)O*", "values": "as above"}, {"step": "Cu(hfac)* → Cu* + hfac*", "values": "as above"}, {"step": "hfac* → CF2C(O)CHC(CF3)O* + F*", "values": "as above"}, {"step": "CF2C(O)CHC(CF3)O* → CF3C(O)CHC(CF)O* + F*", "times": "2", "values": "as above"}, {"step": "CF3C(O)CHC(CF)O* → CF2C(O)CHC(CF)O* + F*", "times": "2", "values": "as above"}, {"step": "CF2C(O)CHC(CF)O* → CC(O)CHC(CF2)O* + F*", "times": "2", "values": "as above"}, {"step": "CC(O)CHC(CF2)O* → CC(O)CHC(CF)O* + F*", "times": "2", "values": "as above"}, {"step": "CC(O)CHC(CF)O* → CC(O)CHC(C)O* + F*", "times": "2", "values": "as above"}, {"step": "Cu* → Cu(s)", "values": "as above"}, {"step": "9/5 CuAl(s) → 1/5 Cu9Al4(s) + Al*", "times": "4/9", "values": "as above"}, {"step": "9/4 Cu(s) + Al* → 1/4 Cu9Al4(s)", "times": "4/9", "reaction_energy_eV": {"rev-vdW-DF2": -0.84, "r²SCAN+rVV10": -1.13, "optB88-vdW": -0.69, "RPBE": -0.91}}]}, "by_thermodynamics": {"about": "Each reactant's most favourable overall reaction by itself or with the film, whatever its rate, among the calculated solids and this network's gases, by rev-vdW-DF2's free energy at 300 °C.", "Cu(hfac)2": {"reaction": "178/5 CuAl(s) + Cu(hfac)2(g) → 61/15 Cu9Al4(s) + 4/3 Al2O3(s) + 19/6 Al4C3(s) + 4 AlF3(s) + 1/2 CH4(g)", "electronic energy, and free energy at 200, 300 and 400 °C with each gas at 1 bar, in eV": {"rev-vdW-DF2": [-48.49, -46.84, -46.42, -46.05], "r²SCAN+rVV10": [-52.62, -50.97, -50.56, -50.18], "optB88-vdW": [-52.23, -50.59, -50.17, -49.8], "RPBE": [-39.83, -38.19, -37.77, -37.4]}, "agreement": "The functionals agree on the sign at 300 °C, where they differ by up to 12.79 eV, or 28% of its mean size."}, "Al(CH3)2Cl": {"reaction": "Al(CH3)2Cl(g) → 1/6 Al4C3(s) + 1/3 AlCl3(s) + 3/2 CH4(g)", "electronic energy, and free energy at 200, 300 and 400 °C with each gas at 1 bar, in eV": {"rev-vdW-DF2": [-1.28, -1.12, -1.09, -1.06], "r²SCAN+rVV10": [-1.42, -1.27, -1.24, -1.2], "optB88-vdW": [-1.3, -1.15, -1.12, -1.08], "RPBE": [-0.7, -0.54, -0.51, -0.48]}, "agreement": "The functionals agree on the sign at 300 °C, where they differ by up to 0.73 eV, or 74% of its mean size."}, "H2": "none"}, "decomposition_in_the_gas": {"method": "Single points in Gaussian bases in our DFT code, on PBE0-D3(BJ) structures, for the single steps that a search with the learned potential OrbMol-v2 found likeliest. Saddles have transition-state theory's rates, and bonds that break without one a ceiling, from rejoining at every collision. The rates are for 10 Pa of the vapour in 100 Pa of N2, and are forward ones alone, so less is lost where the products rejoin. Surfaces, chains and routes of several steps aren't counted, and can be far faster. Against 5 measured rates of silanes' and aluminium alkyls' eliminations at high pressure, the rates were off by a mean factor of 18.1 in ωB97M-V, 19.8 in PBE0-D3(BJ) and 86.0 in r²SCAN-D4. As free-energy barriers, in ωB97M-V, 8 differences between them of over 0.2 eV (0.68 on average) were 29% off, and 100% had the right sign. So ωB97M-V missed our pass mark (tenfold, with differences under 50% off and 85% right in sign). No transition metal's rate was checked, nor the slowing at low pressure. These rates aren't in the simulation.", "Cu(hfac)2": {"fastest_at_400_°C": "Cu(hfac)2 → Cu(hfac) + hfac", "log10 of a ceiling on the calculated channels' forward rate per second at 200, 300 and 400 °C": {"ωB97M-V": [-12.0, -6.1, -2.0], "PBE0-D3(BJ)": [-12.3, -6.5, -2.4], "r²SCAN-D4": [-9.9, -5.6, -2.3], "ωB97M(2)": [-8.6, -3.4, 0.3]}}, "Al(CH3)2Cl": {"fastest_at_400_°C": "Al(CH3)2Cl → Al(CH3)Cl + CH3", "doubts": ["Some of these results are doubtful; see the notes after them."], "log10 of a ceiling on the calculated channels' forward rate per second at 200, 300 and 400 °C": {"ωB97M-V": [-21.8, -14.8, -9.9], "PBE0-D3(BJ)": [-19.4, -12.7, -8.2], "r²SCAN-D4": [-18.0, -11.5, -7.2], "ωB97M(2)": [-21.3, -14.4, -9.6], "CCSD(T)": [-20.6, -13.8, -9.1]}, "notes_on_the_results": {"doubts": ["The splitting of Al2(CH3)4Cl2 isn't counted as decomposition. In ωB97M-V, 0.942% of the formula units in 10 Pa are single Al(CH3)2Cl at 100 °C, and 100% at 400 °C. The total lacks their reactions with each other, and the oligomers' own channels."]}}, "H2": {"fastest_at_400_°C": "H2 → 2 H", "log10 of a ceiling on the calculated channels' forward rate per second at 200, 300 and 400 °C": {"ωB97M-V": [-39.8, -31.6, -25.8], "PBE0-D3(BJ)": [-38.0, -30.1, -24.5], "r²SCAN-D4": [-39.4, -31.3, -25.6], "ωB97M(2)": [-39.8, -31.6, -25.8], "CCSD(T)": [-40.2, -31.9, -26.1]}}}}, "simulated_growth": {"about": "Simulated every 25 °C. Growth is the metal's atoms a nm² in the last cycle, and counts from 0.15. It's unlimited, as in chemical vapour deposition, if it's over 30 or if a dose of the precursor by itself still deposits over a quarter as much after 200 to 1,900 s of it, on the shared steps, which lack any traps or routes that this cycle's add. That deposit may then still be changing, by tenfold or more. What one reactant deposits otherwise is named at about that share, and etching is a net loss of the metal. Such rates assume an endless supply of gas. Self-limited growth needn't be saturated, since the cycle may clear the residues that stop a reactant by itself. A window is where growth is self-limited, the metal's share of the deposit is within 9 at.% of the film's, the precursor doesn't go on depositing with its residues, and no foreign solid is named. One is named only if it's favoured at the end of every dose (in unlimited growth, of the precursor's), among the elements and the incomplete set of compounds, nearly all binary, that were calculated. The face also has to hold over one atom a nm² of each of its foreign elements, even if only in whole ligands, so a solid may be favoured within a window too. Of several, the one that gains most for each of its atoms is named, though another may be more stable. Where the cycles swing, and no solid passes that test in all of them, one that passes it in over half of them is named. All four functionals put every checked deposition from a halide, a carbonyl or RuO4 too far uphill, by about half of its enthalpy's mean size, so a lack of growth, or etching, may be false even where they agree.", "doubt": "As the precursor lands, a ligand already lets go of much of its hold on the metal, so its binding includes that, and its first barriers aren't those of the whole molecule. Whether a search finds such a form is partly chance, and can make similar precursors' binding differ by over 2 eV. The precursor's carbon has no sink in the model's main runs, so any that stays shuts the face, and limits the growth by assumption. A lack of deposition by the precursor alone, or a window's upper end, is therefore no sign that it's stable. In the other limit, if its carbon can also become graphite with no barrier, which may be too easy, the precursor alone still stops up to 650 °C in rev-vdW-DF2. Other residues, or fragments that don't reach bare C, can still shut the face, so that is no sign of stability either. Near or below the simulated amounts of F* and O*, DFT's layers rebuild the face or react, so their saturation is unsure, and a real face may go on reacting.", "rev-vdW-DF2": {"outcomes": {"50 to 250 °C": "no growth of CuAl, with solid Al2O3 favoured", "275 to 300 °C": "no growth of CuAl, with solid C favoured", "325 to 475 °C": "no growth of CuAl, with solid Al2O3 favoured", "500 to 550 °C": "no growth of CuAl, with solid Al2O3 favoured; the co-reactant by itself, from the clean face, goes on depositing its own metal", "575 °C": "growth, off the film's composition, with solid Al2O3 favoured; the co-reactant by itself, from the clean face, goes on depositing its own metal", "600 °C": "growth, off the film's composition; the co-reactant by itself, from the clean face, goes on depositing its own metal", "625 °C": "growth; the co-reactant by itself, from the clean face, goes on depositing its own metal", "650 °C": "growth, off the film's composition; the co-reactant by itself, from the clean face, goes on depositing its own metal"}, "°C": [100, 150, 200, 250, 300, 350, 400], "Cu in a cycle": [0, 0, 0, 0, 0.015, 0, 0], "Al in a cycle": [0, 0, 0, 0, 0.034, 0, 0], "Cu from the precursor alone, with no sink for its carbon": [0, 0, 0, 0, 0, 0, 0], "Cu from the precursor alone, if its residues can form solids, and its carbon graphite, with no barrier": [0, 0, 0, 0, 0, 0, 0], "still_changing_in_the_last_cycle": "175 and 300 to 350 °C", "earlier_cycles_that_did_grow_where_the_last_doesn't,_if_ten_or_more": {"375 °C": 12, "400 °C": 11}, "where_the_layer_swings_from_cycle_to_cycle_so_that_the_last_ones'_mean_is_given": "625 to 650 °C", "C left in broken ligands by its first dose": [7.3, 7.1, 7.0, 6.6, 6.2, 6.1, 6.0], "at_400_°C_where_the_cycles_give_no_growth": {"left_on_each_nm2": {"O*": 11, "Al*": 3.1, "Cu*": 0.06}}}, "r²SCAN+rVV10": {"outcomes": {"50 to 275 °C": "no growth of CuAl, with solid Al2O3 favoured", "300 to 575 °C": "the cycles deposit an excess of the co-reactant's metal, with solid Al2O3 favoured; the co-reactant by itself, from the clean face, goes on depositing its own metal", "600 to 650 °C": "the cycles deposit an excess of the co-reactant's metal, off the film's composition, with solid Al2O3 favoured; the co-reactant by itself, from the clean face, goes on depositing its own metal"}, "°C": [100, 150, 200, 250, 300, 350, 400], "Cu in a cycle": [0, 0, 0, 0, 0.0071, 0.0056, 0], "Al in a cycle": [0, 0, 0.0075, 0.11, 2.1, 21, 140], "Cu from the precursor alone, with no sink for its carbon": [0.0067, 0, 0, 0, 0, 0, 0], "Cu from the precursor alone, if its residues can form solids, and its carbon graphite, with no barrier": [0.0067, 0, 0, 0, 0, 0, 0], "atoms from Al(CH3)2Cl alone, in one dose after a long exposure of the clean face": [0, 0, 0, 0, 0.25, 3.4, 65], "still_changing_in_the_last_cycle": "200 and 250 °C", "C left in broken ligands by its first dose": [4.0, 5.7, 6.4, 6.4, 6.3, 6.2, 6.1], "at_275_°C_where_the_cycles_give_no_growth": {"left_on_each_nm2": {"Al*": 8.1, "F*": 6.9, "O*": 3.3, "Cl*": 1.3}, "most_limiting_step": "The face is still slowly filling with F and O, of which the doses remove less than they bring."}}, "optB88-vdW": {"outcomes": {"50 to 450 °C": "no growth of CuAl, with solid Al2O3 favoured", "475 to 575 °C": "no growth of CuAl, with solid Al2O3 favoured; the co-reactant by itself, from the clean face, goes on depositing its own metal", "600 to 625 °C": "growth, off the film's composition; the co-reactant by itself, from the clean face, goes on depositing its own metal", "650 °C": "growth; the co-reactant by itself, from the clean face, goes on depositing its own metal"}, "°C": [100, 150, 200, 250, 300, 350, 400], "Cu in a cycle": [0, 0, 0, 0, 0, 0.013, 0.0068], "Al in a cycle": [0, 0, 0, 0, 0, 0.41, 0.0088], "Cu from the precursor alone, with no sink for its carbon": [0, 0, 0, 0, 0, 0, 0], "Cu from the precursor alone, if its residues can form solids, and its carbon graphite, with no barrier": [0, 0, 0, 0, 0, 0, 0.0059], "still_changing_in_the_last_cycle": "175 to 200 and 325 to 425 °C", "C left in broken ligands by its first dose": [7.7, 7.5, 7.0, 6.2, 5.9, 5.9, 5.9], "at_400_°C_where_the_cycles_give_no_growth": {"left_on_each_nm2": {"O*": 10, "Al*": 3.6, "Al(hfac)(CH3)*": 0.42, "F*": 0.26}, "most_limiting_step": "None was found within a few cycles, but making Al(hfac)(CH3)2* → Al(hfac)(CH3)2(g) ten times faster both ways helps later. Over the last 20 of 200 more cycles the mean growth is 0.00021 with that haste, and 0.00012 without. No other step was followed so long."}}, "RPBE": {"outcomes": {"50 to 275 °C": "no growth of CuAl, with solid Al2O3 favoured", "300 to 325 °C": "the cycles deposit an excess of the co-reactant's metal, with solid Al2O3 favoured", "350 to 400 °C": "the cycles deposit an excess of the co-reactant's metal, with solid C favoured", "425 to 450 °C": "the cycles deposit an excess of the co-reactant's metal, with solid C favoured; the co-reactant by itself, from the clean face, goes on depositing its own metal", "475 to 625 °C": "the cycles deposit an excess of the co-reactant's metal, with solid Al2O3 favoured; the co-reactant by itself, from the clean face, goes on depositing its own metal", "650 °C": "no growth of CuAl, with solid Al2O3 favoured; the co-reactant by itself, from the clean face, goes on depositing its own metal"}, "°C": [100, 150, 200, 250, 300, 350, 400], "Cu in a cycle": [0, 0, 0, 0, 0, 0.0051, 0], "Al in a cycle": [0, 0, -0.0087, 0.12, 3.6, 35, 210], "Cu from the precursor alone, with no sink for its carbon": [0, 0, 0, 0, 0, 0, 0], "Cu from the precursor alone, if its residues can form solids, and its carbon graphite, with no barrier": [0, 0, 0, 0, 0, 0, 0], "still_changing_in_the_last_cycle": "475 °C", "C left in broken ligands by its first dose": [7.6, 7.0, 6.2, 5.4, 5.0, 5.0, 5.0], "at_275_°C_where_the_cycles_give_no_growth": {"left_on_each_nm2": {"Al*": 6.3, "F*": 5.0, "O*": 1.3, "CCCHC(C)O*": 1.2}, "most_limiting_step": "The face is still slowly filling with C and O, of which the doses remove less than they bring."}}, "rev-vdW-DF2, if every adsorbate crowds every other": {"50 to 650 °C": "no growth of CuAl, with solid Al2O3 favoured"}, "rev-vdW-DF2, if a metal atom can join or leave the film with one halogen, as at a kink": {"50 to 250 °C": "no growth of CuAl, with solid Al2O3 favoured", "275 to 300 °C": "no growth of CuAl, with solid C favoured", "325 to 475 °C": "no growth of CuAl, with solid Al2O3 favoured", "500 to 550 °C": "no growth of CuAl, with solid Al2O3 favoured; the co-reactant by itself, from the clean face, goes on depositing its own metal", "575 °C": "growth, off the film's composition, with solid Al2O3 favoured; the co-reactant by itself, from the clean face, goes on depositing its own metal", "600 °C": "growth, off the film's composition; the co-reactant by itself, from the clean face, goes on depositing its own metal", "625 °C": "growth; the co-reactant by itself, from the clean face, goes on depositing its own metal", "650 °C": "growth, off the film's composition; the co-reactant by itself, from the clean face, goes on depositing its own metal"}}, "one_simulated_cycle": {"about": "Cycle 100 of rev-vdW-DF2's simulation at 400 °C, on each nm². Only the largest amounts are given.", "doses": [{"dose": "Cu(hfac)2", "gases_given_off_less_taken_up": {"AlCl(g)": 0.018}, "left_after_its_purge": {"O*": 11, "Al*": 3.1, "Cu*": 0.06}, "change_in_solids": {}}, {"dose": "Al(CH3)2Cl", "gases_given_off_less_taken_up": {"Al(CH3)2Cl(g)": -27000, "Al(CH3)3(g)": 14000, "Al(CH3)Cl2(g)": 14000, "CH3(g)": 42, "AlCl(g)": 21, "[Al(CH3)2Cl]2(g)": -7.8, "AlCl3(g)": 0.2}, "left_after_its_purge": {"O*": 11, "Al*": 3.3, "Cl*": 0.34, "Cu*": 0.055}, "change_in_solids": {"CuAl2(s)": 0.079, "CuAl(s)": -0.068}}, {"dose": "H2", "gases_given_off_less_taken_up": {"AlCl(g)": 0.32, "H2(g)": -0.0083, "HF(g)": 0.0061}, "left_after_its_purge": {"O*": 11, "Al*": 3.1, "Cu*": 0.06}, "change_in_solids": {"CuAl2(s)": -0.075, "CuAl(s)": 0.064}}]}, "simulated_window_up_to_400_°C": {"rev-vdW-DF2": "none", "r²SCAN+rVV10": "none", "optB88-vdW": "none", "RPBE": "none", "agreement": "No functional has one.", "rev-vdW-DF2, if every adsorbate crowds every other": "none", "rev-vdW-DF2, if the steps whose tops weren't found have no barrier": "none", "rev-vdW-DF2, if a metal atom can join or leave the film with one halogen, as at a kink": "none"}}